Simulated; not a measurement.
{"formula": "CaMg(SO4)2", "space_group": "P-3m1", "property": "infrared spectrum", "method": {"name": "r²SCAN, from the harmonic vibrations at Γ and the Born charges", "program": "dft", "known_error": "In our tests of r²SCAN on 200 measured infrared and Raman lines of 41 crystals, half of the frequencies were within 1.6% and nine in ten within 7%, soft ones worst, but no intensity was compared with a measurement."}, "notes": ["By symmetry, the optical modes are 4A1g + 5Eg, seen in Raman spectra alone; 5A2u + 6Eu, seen in infrared spectra alone; and A1u + A2g, seen in neither.", "Only a few kinds of bond are examined in naming a mode's motion, so it may also stretch others.", "The lines are at their harmonic, transverse frequencies, and a negative one is imaginary. Stability away from Γ wasn't calculated. Intensities are areas, averaged over directions and for a mole of the formula as it's written. A relative one has the largest as 100, and is null where symmetry forbids the line. Brackets give the direction of the field that is absorbed. Only the main shares of the kinetic energy are given.", "The remaining notes are on the crystal's structure and ground state.", "The gap in r²SCAN is typically 20 to 30% too narrow, by our tests."], "caution": "Some of these results are doubtful; see the notes after them.", "values": {"infrared_active_lines": 11, "strongest_line_cm-1": null, "as_calculated_for_the_unstable_structure": {"strongest_line_cm-1": 1131, "its_intensity_km_per_mol": 3847, "total_intensity_km_per_mol": 7467, "highest_polar_longitudinal_frequency_cm-1": 1251, "lines": [{"frequency_cm-1": -66, "symmetry": "Eu (⊥ c)", "relative_intensity": 6, "raman_active": false, "kinetic_energy": "Ca 51%, O 44%"}, {"frequency_cm-1": 41, "symmetry": "A2g", "relative_intensity": null, "raman_active": false, "kinetic_energy": "O 100%", "motion": "turns SO₄ groups"}, {"frequency_cm-1": 95, "symmetry": "A1u", "relative_intensity": null, "raman_active": false, "kinetic_energy": "O 100%", "motion": "turns SO₄ groups"}, {"frequency_cm-1": 111, "symmetry": "Eg", "relative_intensity": null, "raman_active": true, "kinetic_energy": "O 89%", "motion": "turns SO₄ groups"}, {"frequency_cm-1": 177, "symmetry": "Eu (⊥ c)", "relative_intensity": 6, "raman_active": false, "kinetic_energy": "O 66%, Ca 32%", "motion": "turns SO₄ groups"}, {"frequency_cm-1": 193, "symmetry": "Eg", "relative_intensity": null, "raman_active": true, "kinetic_energy": "O 82%, S 18%", "motion": "shifts SO₄ groups"}, {"frequency_cm-1": 211, "symmetry": "A1g", "relative_intensity": null, "raman_active": true, "kinetic_energy": "O 61%, S 39%", "motion": "shifts SO₄ groups"}, {"frequency_cm-1": 234, "symmetry": "A2u (∥ c)", "relative_intensity": 6, "raman_active": false, "kinetic_energy": "Ca 75%"}, {"frequency_cm-1": 281, "symmetry": "Eu (⊥ c)", "relative_intensity": 26, "raman_active": false, "kinetic_energy": "Mg 83%, O 17%", "motion": "stretches Mg–O"}, {"frequency_cm-1": 411, "symmetry": "A2u (∥ c)", "relative_intensity": 8, "raman_active": false, "kinetic_energy": "Mg 86%", "motion": "stretches Mg–O"}, {"frequency_cm-1": 443, "symmetry": "Eu (⊥ c)", "relative_intensity": 0, "raman_active": false, "kinetic_energy": "O 99%", "motion": "bends SO₄ groups"}, {"frequency_cm-1": 453, "symmetry": "Eg", "relative_intensity": null, "raman_active": true, "kinetic_energy": "O 100%", "motion": "bends SO₄ groups"}, {"frequency_cm-1": 610, "symmetry": "A2u (∥ c)", "relative_intensity": 6, "raman_active": false, "kinetic_energy": "O 76%, S 22%", "motion": "bends SO₄ groups"}, {"frequency_cm-1": 623, "symmetry": "Eg", "relative_intensity": null, "raman_active": true, "kinetic_energy": "O 72%, S 28%", "motion": "bends SO₄ groups"}, {"frequency_cm-1": 628, "symmetry": "Eu (⊥ c)", "relative_intensity": 4, "raman_active": false, "kinetic_energy": "O 66%, S 30%", "motion": "bends SO₄ groups"}, {"frequency_cm-1": 636, "symmetry": "A1g", "relative_intensity": null, "raman_active": true, "kinetic_energy": "O 84%, S 16%", "motion": "bends SO₄ groups"}, {"frequency_cm-1": 1055, "symmetry": "A1g", "relative_intensity": null, "raman_active": true, "kinetic_energy": "O 99%", "motion": "stretches S–O symmetrically"}, {"frequency_cm-1": 1057, "symmetry": "A2u (∥ c)", "relative_intensity": 0, "raman_active": false, "kinetic_energy": "O 99%", "motion": "stretches S–O symmetrically"}, {"frequency_cm-1": 1115, "symmetry": "Eg", "relative_intensity": null, "raman_active": true, "kinetic_energy": "O 58%, S 42%", "motion": "stretches S–O antisymmetrically"}, {"frequency_cm-1": 1131, "symmetry": "Eu (⊥ c)", "relative_intensity": 100, "raman_active": false, "kinetic_energy": "O 58%, S 42%", "motion": "stretches S–O antisymmetrically"}, {"frequency_cm-1": 1175, "symmetry": "A2u (∥ c)", "relative_intensity": 31, "raman_active": false, "kinetic_energy": "O 57%, S 42%", "motion": "stretches S–O antisymmetrically"}, {"frequency_cm-1": 1215, "symmetry": "A1g", "relative_intensity": null, "raman_active": true, "kinetic_energy": "O 56%, S 44%", "motion": "stretches S–O antisymmetrically"}]}}, "structure": {"cell": {"a": 5.087, "c": 6.614}, "sites": [["Ca", "1a", 0, 0, 0], ["Mg", "1b", 0, 0, 0.5], ["S", "2d", "1/3", "2/3", 0.2237], ["O", "2d", "1/3", "2/3", 0.0021], ["O", "6i", 0.1749, 0.8251, 0.2967]], "relaxed_in": "r²SCAN", "starting_structure": "a calculated one from the Alexandria database"}, "ground_state": {"method": "r²SCAN", "program": "dft", "energy_above_hull_meV_per_atom": 35, "magnetic_order": "none"}, "notes_on_the_results": {"notes": ["No line or strength counts as a value, since the structure is unstable.", "The Born charges, as means over directions and each element's atoms, are 2.47 for Ca, 2.50 for Mg, 3.53 for S and −1.50 for O. A line's dipole needn't follow from the mean Born charges, since their principal values run from −2.63 to −0.92 for O.", "An imaginary frequency means that in r²SCAN the crystal would distort along that vibration. Moving the atoms along the vibration at 66i cm⁻¹ would lower the space group to Cm or C2, or further, depending on how its components are combined."]}, "run_times": {"this_property": ["r²SCAN DFPT Γ-point phonons, permittivity and Born charges with their ground state (12 atoms, 72 k-points, further k-points of its own for the field's response): 15 s on 16 vCPUs (AMD EPYC)."]}}